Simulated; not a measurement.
{"formula": "Pd9CuAg2", "space_group": "P4/mmm", "property": "a calculation that gave no result", "of": {"calculation": "the spins' linear response", "settings": {"transition": "Curie", "functional": "r2SCAN"}}, "method": {"name": "the spins' linear response, for the crystal as relaxed in r²SCAN", "program": "dft"}, "caution": "The crystal's structure or ground state is in some doubt; see the notes after the results.", "structure": {"cell": {"a": 3.923, "c": 11.7}, "sites": [["Pd", "1a", 0, 0, 0], ["Pd", "2e", 0, 0.5, 0.5], ["Pd", "2g", 0, 0, 0.3289], ["Pd", "4i", 0, 0.5, 0.1581], ["Cu", "1c", 0.5, 0.5, 0], ["Ag", "2h", 0.5, 0.5, 0.3293]], "relaxed_in": "r²SCAN", "starting_structure": "a calculated one from the Alexandria database"}, "ground_state": {"method": "r²SCAN", "program": "dft", "energy_above_hull_meV_per_atom": 9, "magnetic_order": "ferromagnetic", "kind_of_order_is_decided_in_this_method": false}, "notes_on_the_results": {"notes": ["The calculation in r²SCAN gave no ordering temperature. In this calculation the moments die, so there is nothing to couple.", "The remaining notes are on the crystal's structure and ground state.", "The magnetic order is undecided, since the lowest states are too close to rank with confidence. DFT often gives a metal weak moments that the real one lacks, so this one's may not be real."]}, "run_times": {"this_calculation": ["r²SCAN single point (12 atoms, 100 k-points, spin-polarised, light settings): 15 s on 4 vCPUs (Intel Xeon)."]}}